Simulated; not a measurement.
{"property": "core-level binding energies and their shifts (XPS)", "surface": "bare monoclinic ZrO₂(-111)", "species": "TaCl5 (tantalum pentachloride), adsorbed whole. Its Ta is bonded to 1 O of the surface; 2 of its Cl are each bonded to 1 Zr of the surface.", "structure_from": "r²SCAN+rVV10 in our DFT code relaxed it, after a search with a learned potential. It's the lowest structure found in which the adsorbate stays whole, and its reactions, which may lead lower, weren't searched for. In that functional it lies at -3.43 eV from the clean slab and the free adsorbate.", "series": ["Core levels after adsorption of compounds of Ta on bare monoclinic ZrO₂(-111), changing the ligands", "Core levels after adsorption of the compounds MCl5 on bare monoclinic ZrO₂(-111), changing the central atom M", "Core levels after adsorption of TaCl5 on bare oxides, changing the oxide", "Core levels after adsorption of TaCl5 on monoclinic ZrO₂(-111), changing how the surface is ended"], "slab": "The slab was cut from the bulk crystal, with 3 trilayers, of which the lowest is held. Its back is bare and relaxed. Here its cell has 72 O, 36 Zr, Ta and 5 Cl in all, on 1.33 nm², which makes 0.75 of the added species per nm².", "definition": "A binding energy is the energy that takes one electron out of that atom's core shell, with the other electrons relaxed and the nuclei held, as in the main line of an X-ray photoelectron spectrum (XPS). It counts from the clean face's vacuum level, with the substrate's own lines held where they are on the clean face, as spectra are aligned in practice. A measured spectrum counts from the sample's Fermi level, and so lies several eV lower, so it's the distances between the lines here, the substrate's included, that compare with one. A shift is this line less the other, so that a positive one is a higher binding energy. Its initial-state part is the change in the depth of the shell's Kohn–Sham level without a hole, and its final-state part is the rest, which is negative where the hole is better screened. Satellites, multiplets and vibrations are left out.", "method": "Plane-wave PAW DFT in VASP 6.6.1, in r²SCAN, HSE06 and PBEsol, all on that one structure, with a cutoff of 450 eV, real-space projectors, Gaussian smearing of 0.05 eV, the Γ point, and the Coulomb kernel cut off across the vacuum. The PAW files are O, Zr_sv, Ta_pv and Cl_GW. Each energy is the difference of two self-consistent total energies, with and without the hole (ΔSCF). The hole is spherical and has no spin, and the rest of the core is frozen. The runs have no spin. The electron leaves the slab. Our own classical correction turns the thin slab, with a hole in every cell, into a thick solid with one hole. It treats the hole as a charge in a layered dielectric (after Komsa and Pasquarello, Phys. Rev. Lett. 110, 095505, 2013), whose permittivity is the slab's own answer to a field in r²SCAN. With a hole the bands' fillings are held, with few or no empty bands, so VASP's warnings of too few bands and of their order are expected. The energy is minimised until a step gains under 3 meV, or for at most 16 steps (twice, if those still gain over 30), in PBEsol from the ground state's orbitals, and then in each other functional from the last one's. That aims at the state which grows out of the ground state, though where the hole pulls an empty level down, electrons can drift into it. Charges are Bader's, from critic2, and count the hole's own. They're only a rough guide to a shift, since a hole makes its atom's basin swell, and the border between two atoms of one element moves easily. So a species' gain of Bader electrons overstates what the hole draws from the slab, most of all where its atom is bonded to the surface. A bond here is a distance within about 0.4 Å of the sum of two covalent radii.", "scale": "The calculation gives only differences, so each functional is made to match one measured line of each element, which no shift depends on: Ta 4f7/2 at 21.6 eV from the Fermi level in tantalum (as given by the X-Ray Data Booklet), with HSE06 made to match r²SCAN on TaCl5 gas instead; Cl 2p3/2 at 207.39 eV in HCl gas (as given by Beach, 1985); Zr 3d5/2 at 178.8 eV from the Fermi level in zirconium (as given by the X-Ray Data Booklet), with HSE06 made to match r²SCAN on ZrCl4 gas instead; O 1s at 539.9 eV in H2O gas (as given by Ozaki et al., 2016). ", "known_errors": "Our lab check was on OH, water and small molecules on oxides, half of them on TiO₂. r²SCAN missed 14 measured shifts between two lines of one element in one sample by 0.30 eV on average, or 11% of their mean size (HSE06 by 0.31 eV and PBEsol by 0.29 eV), and by 1.1 at most, and had the right sign in 14 of the 14 of 0.2 eV or more. It missed 4 distances between lines of unlike elements by 0.34 eV on average, or 0.16% (HSE06 by 0.26 eV and PBEsol by 0.53 eV), and by 0.5 at most. That met our own marks. It had no case like this one, with such a species on this sort of substrate, so these values' errors may be larger. A transition metal's own line in a compound is less sure: r²SCAN missed 6 measured shifts of Ti, Cr, Fe and Co between gases by 0.45 eV on average, or 18% (HSE06 by 0.30 eV). The scale of Ta and Zr is set in a metallic crystal, and carries over to other materials less well. On such scales r²SCAN's binding energies of gases were off from measurements by -0.1 to +0.1 eV for Sn, -1.2 to -0.3 eV for Ti, -1.1 to -0.3 eV for Cr, +0.3 to +0.4 eV for Fe and +0.2 to +0.9 eV for Co (at most 0.3%), and no other element was tested. A distance between such a line and another element's has that error too, and shifts between like compounds should be surer. On the molecules by which we chose the PAW files, r²SCAN's shifts differed on average from those of all-electron PySCF, whose whole core relaxes, by 0.19 eV for Ta (6%; 3 molecules; 0.07 eV in the final-state part alone), 0.09 eV for Cl (3%; 7 molecules; 0.03 eV in the final-state part alone), 0.05 eV for Zr (2%; 4 molecules; 0.05 eV in the final-state part alone) and 0.03 eV for O (2%; 8 molecules; 0.05 eV in the final-state part alone). In tests on a few insulators and semiconductors, a line moved by 0.03 eV on average and 0.16 at most with the holes twice as far apart, at the same coverage (21 holes, in PBEsol); by 0.03 eV on average and 0.10 at most with a thicker slab (9 holes, in PBEsol); by 0.01 eV on average and 0.08 at most with a finer k-mesh (15 holes, in PBEsol); by 0.03 eV on average and 0.13 at most with a cutoff of 600 eV and exact projectors (9 holes, in r²SCAN). Between our thin slabs of one compound, the distance of the substrate's own lines from each other varies by up to about 0.4 eV (0.7 in SrTiO₃). No shift of a surface species from a free molecule was checked against measurements, and such a one also has the error of the face's vacuum level. The lines are for this coverage, and include the field of the species in the other cells. In three PBEsol tests outside metals, a quarter of the coverage moved a line by 0.14 to 0.37 eV, or 14 to 27% of the species' change to the vacuum level. A line also depends on its structure: bonds 0.02 Å shorter moved one molecule's Hf 4f by 0.22 eV.", "substrate": {"about": "Its own lines are of a hole on one atom near the clean slab's middle, which is only 4 Å under its outermost atoms, moved by their initial-state shifts to the mean of that element's atoms there.", "binding_energy_eV": {"Zr 3d5/2": {"r²SCAN": 186.73, "HSE06": 186.76, "PBEsol": 186.43}, "O 1s": {"r²SCAN": 535.15, "HSE06": 535.18, "PBEsol": 535.34}}, "standard_deviation_of_those_atoms'_levels_in_r²SCAN_eV": {"Zr": 0.09, "O": 0.29}, "electronic_permittivity_in_the_slab's_middle_in_r²SCAN": 4.9, "change_of_the_vacuum_level_from_the_clean_face's_in_r²SCAN_eV": 0.83}, "lines": [{"line": "Ta 4f7/2", "atom": "Ta1", "which_is": "Ta in TaCl5, bonded to 5 Cl, and to O of the surface", "atoms_like_it_with_itself": 1, "bond_lengths_ang": {"Cl": [2.31, 2.32, 2.43, 2.46, 2.48], "surface O": [1.88]}, "height_over_the_clean_face's_outermost_heavy_atom_ang": 1.9, "binding_energy_eV": {"r²SCAN": 31.94, "HSE06": 32.03, "PBEsol": 31.31}, "shifts": [{"from": "free TaCl5's Ta bonded to 5 Cl", "eV": {"r²SCAN": -1.91, "HSE06": -1.82, "PBEsol": -1.94}, "initial-state_part_in_r²SCAN_eV": -0.61, "final-state_part_in_r²SCAN_eV": -1.3}], "in_r²SCAN": {"bader_charge_without_and_with_the_hole_e": [2.62, 2.34], "species'_gain_of_bader_electrons_with_the_hole": 0.39, "correction_for_the_hole's_images_already_included_eV": 2.62}}, {"line": "Cl 2p3/2", "atom": "Cl2", "which_is": "Cl in TaCl5, bonded to Ta, and to Zr of the surface", "atoms_like_it_with_itself": 2, "bond_lengths_ang": {"Ta": [2.48], "surface Zr": [2.72]}, "height_over_the_clean_face's_outermost_heavy_atom_ang": 1.5, "binding_energy_eV": {"r²SCAN": 203.86, "HSE06": 203.91, "PBEsol": 203.88}, "shifts": [{"from": "free TaCl5's Cl bonded to Ta (the mean of 5 such atoms, at 205.97 eV in r²SCAN, which lie from 205.54 to 206.26)", "eV": {"r²SCAN": -2.11, "HSE06": -2.09, "PBEsol": -2.09}, "initial-state_part_in_r²SCAN_eV": -0.99, "final-state_part_in_r²SCAN_eV": -1.12}], "in_r²SCAN": {"bader_charge_without_and_with_the_hole_e": [-0.62, 0.03], "species'_gain_of_bader_electrons_with_the_hole": 0.18, "range_of_the_like_atoms'_initial-state_shifts_from_this_one_eV": [0.0, 0.21], "correction_for_the_hole's_images_already_included_eV": 2.59}}, {"line": "Cl 2p3/2", "atom": "Cl3", "which_is": "Cl in TaCl5, bonded to Ta", "atoms_like_it_with_itself": 1, "bond_lengths_ang": {"Ta": [2.32]}, "height_over_the_clean_face's_outermost_heavy_atom_ang": 4.1, "binding_energy_eV": {"r²SCAN": 203.62, "HSE06": 203.69, "PBEsol": 203.66}, "shifts": [{"from": "free TaCl5's Cl bonded to Ta (the mean of 5 such atoms, at 205.97 eV in r²SCAN, which lie from 205.54 to 206.26)", "eV": {"r²SCAN": -2.35, "HSE06": -2.31, "PBEsol": -2.31}, "initial-state_part_in_r²SCAN_eV": -1.27, "final-state_part_in_r²SCAN_eV": -1.08}], "in_r²SCAN": {"bader_charge_without_and_with_the_hole_e": [-0.54, 0.1], "species'_gain_of_bader_electrons_with_the_hole": 0.25, "correction_for_the_hole's_images_already_included_eV": 2.83}}, {"line": "Cl 2p3/2", "atom": "Cl4", "which_is": "Cl in TaCl5, bonded to Ta", "atoms_like_it_with_itself": 2, "bond_lengths_ang": {"Ta": [2.31]}, "height_over_the_clean_face's_outermost_heavy_atom_ang": 2.3, "binding_energy_eV": {"r²SCAN": 204.06, "HSE06": 204.12, "PBEsol": 204.05}, "shifts": [{"from": "free TaCl5's Cl bonded to Ta (the mean of 5 such atoms, at 205.97 eV in r²SCAN, which lie from 205.54 to 206.26)", "eV": {"r²SCAN": -1.91, "HSE06": -1.88, "PBEsol": -1.91}, "initial-state_part_in_r²SCAN_eV": -0.8, "final-state_part_in_r²SCAN_eV": -1.11}], "in_r²SCAN": {"bader_charge_without_and_with_the_hole_e": [-0.53, 0.09], "species'_gain_of_bader_electrons_with_the_hole": 0.17, "range_of_the_like_atoms'_initial-state_shifts_from_this_one_eV": [0.0, 0.18], "correction_for_the_hole's_images_already_included_eV": 2.68}}, {"line": "Zr 3d5/2", "atom": "Zr5", "which_is": "surface Zr bonded to 6 O, and to Cl of the species", "atoms_like_it_with_itself": 2, "bond_lengths_ang": {"O": [2.08, 2.1, 2.12, 2.19, 2.23, 2.25], "species Cl": [2.72]}, "height_over_the_clean_face's_outermost_heavy_atom_ang": -1.1, "binding_energy_eV": {"r²SCAN": 186.81, "HSE06": 186.86, "PBEsol": 186.48}, "shifts": [{"from": "the substrate's own line", "eV": {"r²SCAN": 0.08, "HSE06": 0.1, "PBEsol": 0.05}, "initial-state_part_in_r²SCAN_eV": 0.1, "final-state_part_in_r²SCAN_eV": -0.02}], "in_r²SCAN": {"bader_charge_without_and_with_the_hole_e": [2.65, 2.68], "range_of_the_like_atoms'_initial-state_shifts_from_this_one_eV": [0.0, 0.14], "correction_for_the_hole's_images_already_included_eV": 2.29}}, {"line": "O 1s", "atom": "O6", "which_is": "surface O bonded to 2 Zr, and to Ta of the species", "atoms_like_it_with_itself": 1, "bond_lengths_ang": {"Zr": [2.15, 2.28], "species Ta": [1.88]}, "height_over_the_clean_face's_outermost_heavy_atom_ang": 0.1, "binding_energy_eV": {"r²SCAN": 535.78, "HSE06": 535.81, "PBEsol": 535.9}, "shifts": [{"from": "the substrate's own line", "eV": {"r²SCAN": 0.63, "HSE06": 0.64, "PBEsol": 0.56}, "initial-state_part_in_r²SCAN_eV": 0.58, "final-state_part_in_r²SCAN_eV": 0.05}], "in_r²SCAN": {"bader_charge_without_and_with_the_hole_e": [-1.2, -0.77], "correction_for_the_hole's_images_already_included_eV": 2.53}}], "agreement_of_the_functionals": {"shifts_whose_sign_they_agree_on": 5, "shifts_whose_sign_they_disagree_on": 0, "other_shifts_within_0.1_eV_of_zero_in_one_or_more": 1, "their_mean_span": "0.06 eV, or 4% of the shifts' mean size"}, "clean_face's_top_atoms'_binding_energies_in_r²SCAN_eV": ["O bonded to 2 Zr, 0.0 Å deep: 534.21", "Zr bonded to 6 O, 1.4 Å deep: 186.75", "O bonded to 3 Zr, 0.4 Å deep: 534.88", "Zr bonded to 7 O, 1.4 Å deep: 186.50", "O bonded to 4 Zr, 2.1 Å deep: 535.05", "O bonded to 3 Zr, 0.9 Å deep: 534.73", "O bonded to 3 Zr, 2.5 Å deep: 534.99"], "structure": {"about": "In Å, with z along the outward normal. The atoms with lines are numbered, and the rest of the species and the slab's nearest atoms follow.", "cell_ang": [[11.97, 0.0, 0.0], [-4.981, 11.115, 0.0], [0.0, 0.0, 23.0]], "atoms": ["Ta1 0.00 0.00 0.00", "Cl2 -1.70 -1.78 -0.31", "Cl3 -0.41 -0.26 2.27", "Cl4 1.81 1.35 0.47", "Zr5 -2.21 -2.19 -2.96", "O6 -0.01 0.59 -1.78", "Cl 1.46 -1.89 -0.45", "Cl -1.81 1.67 0.02", "O -2.19 -2.60 -5.00", "O -3.41 -3.79 -2.33", "O -0.20 -1.62 -3.27", "Zr 1.14 -0.06 -3.48", "O -0.94 -3.96 -2.77", "O -2.80 -0.08 -2.51", "O -4.26 -1.76 -3.78", "Zr -1.70 1.79 -2.75", "O -0.62 1.02 -4.30", "O -0.27 3.35 -2.71", "O 2.93 -0.04 -2.41", "O 2.90 -3.90 -2.46", "O 2.05 1.94 -3.83", "O -2.75 3.67 -2.35", "Zr 0.96 -3.44 -3.25", "Zr -3.90 -1.69 -5.89", "Zr -5.27 -3.68 -3.29", "Zr -2.26 -5.64 -2.76", "Zr -7.88 -1.97 -2.72", "Zr -4.70 0.26 -3.31"]}, "run_times": ["the ground state of a slab in VASP, in PBEsol and then r²SCAN and then HSE06, with its answer to a field (114 atoms): 3,132 s on 16 vCPUs (AMD EPYC).", "a core hole of a slab in VASP, in PBEsol and then r²SCAN and then HSE06, 6 runs (114 atoms): 1,591 to 2,415 s each on 16 vCPUs (AMD EPYC, Intel Xeon)."]}